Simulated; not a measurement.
{"formula": "ScZrMnSi2", "space_group": "C2/m", "property": "magnetocrystalline anisotropy and orbital moments", "method": {"name": "r²SCAN with spin–orbit coupling, in the projected form, by second variation, summed by tetrahedra", "program": "dft", "known_error": "On 20 ferromagnetic metals in our tests, given their measured structures and orders, it had the measured easy direction for 16 and the anisotropy constant within a factor of two for 10, but another order can reverse its sign. r²SCAN has no unique form for spins that can tilt. On 60 random magnets with small cells, in the DFT code but with smearing, older PAW data and coarser k-meshes, the spin–orbit part in its multicollinear form, which we trust less, differed from the projected form's by a median of 21%, and had the other sign for 6. In the projected form, second variation came within 10% of self-consistent runs for 56 of the 58 of those that had both."}, "notes": ["These values belong to the calculated collinear order, which may well not be the real one, and another order would have others.", "In the calculated order, spins are opposed in all of the Mn–Mn pairs at 3.04 Å and in none at 3.93 Å. The real crystal's pattern can be another.", "The anisotropy is for 0 K, and includes the dipolar energy. We haven't tested the orbital moments against measurements.", "The remaining notes are on the crystal's structure and ground state.", "r²SCAN can give a metal moments that are too large, or that the real one lacks, and can choose the wrong order."], "caution": "Some of these results are doubtful; see the notes after them.", "structure": {"cell": {"a": 10.169, "b": 3.93, "c": 9.555, "beta": 118.01}, "sites": [["Sc", "4i", 0.0093, 0, 0.1787], ["Zr", "4i", 0.1883, 0, 0.6063], ["Mn", "4i", 0.2793, 0, 0.1327], ["Si", "4i", 0.3666, 0, 0.9347], ["Si", "4i", 0.4816, 0, 0.6169]], "relaxed_in": "r²SCAN", "starting_structure": "a calculated one from the Open Quantum Materials Database"}, "values": {"anisotropy_constant_MJ_per_m3": 0.076, "anisotropy_energy_meV_per_magnetic_atom": 0.04, "easy_axis": "b", "hard_axis": "[1 0 −0.07]", "direction_is_clear_of_the_k_point_error": true, "orbital_moments_μB": {"spins along b": {"Zr": -0.004, "Mn": 0.014}, "spins along [0.49 0 1]": {"Zr": -0.005, "Mn": 0.012}}}, "ground_state": {"method": "r²SCAN", "program": "dft", "energy_above_hull_meV_per_atom": 20, "magnetic_order": "antiferromagnetic"}, "notes_on_the_results": {"notes": ["Spin–orbit coupling is added to the collinear state by second variation. In r²SCAN the spin moments within atomic spheres are Sc ±0.05, Zr ±0.16, Mn ±2.99 μB.", "The easiest direction is b. Spins along [0.49 0 1] cost 0.0398 meV per magnetic atom more, and along [1 0 −0.07], the hardest, 0.0820. The barrier between the first two is K = 0.076 MJ/m³, to within about 0.028 from the k-points and how they are summed.", "In meV per magnetic atom, the energy along [0.49 0 1] less that along b is made of +0.0031 from spin–orbit coupling in second variation with smearing, +0.0037 from removing the smearing and +0.0330 from the dipolar fields between the atoms (without a sample's shape). Half the change in each element's spin–orbit energy is Sc +0.0048, Zr −0.0445, Mn +0.0450, Si −0.0018. That splits what two elements cause together equally between them, and would add up to the first part if second order were exact. The shares leave out what removing the smearing adds, so they are at best a rough guide to which element causes the anisotropy.", "Orbital moments are means over a site's atoms, projected on orthogonalised (Löwdin) atomic orbitals, in second variation, and positive where parallel to the atom's spin.", "The elements' parts nearly cancel, so second variation may be far off a self-consistent result.", "The dipolar part is summed over the spin density of the run without spin–orbit coupling. It leaves out each atom's field on itself, taking an atom to be all the points that lie nearest to it. With touching spheres as the atoms, it would be +0.0333 meV per magnetic atom, in place of +0.0330.", "In its projected form, r²SCAN sees the spin density only along the direction that is being tested, so a tilt of the spins away from that direction has no exchange field.", "The finest k-mesh has 1,920 points. The directions' energies are summed on it by tetrahedra, which have no smearing but converge more slowly with the k-mesh. The density, the spin and orbital moments and the elements' shares have a Gaussian smearing of 0.1 eV. The PAW data and the cutoff, of 528 eV, are the defaults of the DFT code."]}, "run_times": {"this_property": ["r²SCAN single point (10 atoms, 240 k-points, spin-polarised): 97 s on 4 vCPUs (Intel Xeon).", "NumPy and SciPy, dipolar sum over the spin density: 9 s on 4 vCPUs (Intel Xeon).", "r²SCAN single point with force-theorem magnetic anisotropy, continued from the converged state (10 atoms, 240 k-points, 1,920-point k-mesh for the non-self-consistent bands, spin-polarised): 16 min on 4 vCPUs (Intel Xeon).", "Together these used 70 vCPU-minutes."]}}